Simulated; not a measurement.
{"formula": "PbCu(SO4)(OH)2", "space_group": "P2_1/m", "property": "electronic permittivity and Born charges", "method": {"name": "HSE06 perturbation theory, with the ions held, on the structure from r²SCAN+rVV10, in its magnetic order", "program": "dft", "known_error": "In our tests of HSE06 on 15 magnetic insulators, beside four in which it gave no value or didn't finish, the electronic permittivity was typically 6% from the measured one, and no crystal's mean error was much over 10%, except in two compounds of Eu, whose values were 20 and 51% too high, but no tested crystal was molecular or hydrogen-bonded or was made of layers or chains."}, "notes": ["The indices and the reflectance, at normal incidence, hold well below the gap and above the vibrations, and the polarisability is by Clausius and Mossotti's relation. A single permittivity is a mean over directions, and the single index and the reflectance follow from the mean electronic permittivity. The principal indices are listed lowest first, and the birefringence is their spread.", "Tensors have x along a and y in the plane of a and b, and a Born tensor is that of the atom at its site's listed position, with a row for each direction of the field. An element's sites are numbered in the structure's order.", "The structure's stability wasn't tested in HSE06.", "The values leave out spin–orbit coupling.", "The remaining notes are on the crystal's structure and ground state.", "r²SCAN binds monovalent Cu in oxides too weakly against divalent Cu and the metal, by about 0.1 eV for each Cu atom in our test against measurement. So it makes Cu₂O unstable against CuO and Cu, though the real one is stable.", "A non-collinear magnetic order, of which none was calculated, may be lower.", "Without a U, the gap in r²SCAN+rVV10 of a compound with moments on an open d shell can be several times too narrow.", "r²SCAN+rVV10 can choose the wrong magnetic order, or give one to a crystal that really has none."], "caution": "Some of these results are doubtful; see the notes after them.", "structure": {"cell": {"a": 4.628, "b": 5.59, "c": 9.799, "beta": 105.2}, "sites": [["Pb", "2e", 0.0129, 0.25, 0.3434], ["Cu", "2a", 0, 0, 0], ["H", "2e", 0.2464, 0.25, 0.8635], ["H", "2e", 0.6042, 0.25, 0.0555], ["S", "2e", 0.5418, 0.25, 0.6681], ["O", "2e", 0.2191, 0.25, 0.6667], ["O", "2e", 0.2548, 0.25, 0.9639], ["O", "2e", 0.5743, 0.25, 0.5229], ["O", "2e", 0.8268, 0.25, 0.095], ["O", "4f", 0.3179, 0.5325, 0.2534]], "relaxed_in": "r²SCAN+rVV10", "starting_structure": "a measured one from the Crystallography Open Database"}, "values": {"electronic_permittivity": 3.29, "refractive_index": 1.81, "principal_refractive_indices": [1.789, 1.814, 1.838], "birefringence": 0.049, "reflectance_below_the_gap": 0.084, "electronic_polarisability_Å3_per_formula_unit": 12.6, "electronic_permittivity_tensor": [[3.21, 0, -0.03], [0, 3.38, 0], [-0.03, 0, 3.28]], "born_charges_e": [{"site": "Pb", "mean": 3.21, "tensor": [[3.04, 0, -0.18], [0, 3.2, 0], [0.13, 0, 3.39]]}, {"site": "Cu", "mean": 1.91, "tensor": [[1.63, 0.17, -0.24], [0.04, 2.26, 0], [-0.39, 0.32, 1.84]]}, {"site": "H1", "mean": 0.53, "tensor": [[0.4, 0, -0.33], [0, 0.28, 0], [-0.15, 0, 0.9]]}, {"site": "H2", "mean": 0.72, "tensor": [[1.43, 0, 0.63], [0, 0.26, 0], [0.58, 0, 0.47]]}, {"site": "S", "mean": 3.93, "tensor": [[3.91, 0, 0.62], [0, 4.33, 0], [-0.06, 0, 3.54]]}, {"site": "O1", "mean": -1.85, "tensor": [[-2.56, 0, 0.06], [0, -1.61, 0], [0.06, 0, -1.4]]}, {"site": "O2", "mean": -1.42, "tensor": [[-1.67, 0, 0.02], [0, -1.36, 0], [0, 0, -1.23]]}, {"site": "O3", "mean": -1.64, "tensor": [[-1.51, 0, 0.09], [0, -1.04, 0], [0.18, 0, -2.36]]}, {"site": "O4", "mean": -1.69, "tensor": [[-1.5, 0, -0.16], [0, -1.29, 0], [-0.03, 0, -2.28]]}, {"site": "O5", "mean": -1.85, "tensor": [[-1.59, -0.8, -0.26], [-0.9, -2.52, -0.43], [-0.16, -0.34, -1.44]]}]}, "measured": ["Measured: refractive index 1.83 (linarite, at 589 nm, birefringent, single value).", "Measured: size of the birefringence 0.05 (linarite)."], "ground_state": {"method": "r²SCAN+rVV10", "program": "dft", "energy_above_hull_meV_per_atom": 10, "magnetic_order": "ferromagnetic", "kind_of_order_is_decided_in_this_method": false}, "notes_on_the_results": {"notes": ["Where the gap without exact exchange is narrow or closed, as it is here, HSE06's electronic permittivity can be far off. In our test on PbS, as HSE06 relaxed it, it was 24% too low.", "The remaining notes are on the crystal's structure and ground state.", "The magnetic order is undecided, since the lowest states are too close to rank with confidence.", "The gap depends on the order: in r²SCAN+rVV10 and on the same k-points, another state, with opposed spins and no net moment, has a gap that is 0.50 eV wider."]}, "run_times": {"this_property": ["HSE06 single point (22 atoms, 24 k-points, spin-polarised): 38 s on 16 vCPUs (AMD EPYC).", "HSE06 DFPT permittivity and Born charges with their ground state (22 atoms, 24 k-points, further k-points of its own for the field's response, spin-polarised): 3.2 min on 32 vCPUs (AMD EPYC).", "Together these used 1.9 vCPU-hours."]}}